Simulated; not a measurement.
{"formula": "Ti3VSe6", "space_group": "R-3", "property": "Bader charges", "method": {"name": "r²SCAN, with Bader's analysis of the density", "program": "our DFT code", "known_error": "In our tests on over 100 crystals, our DFT code's and VASP's mean charges of an element differed by 0.01 e in the median, and by about 0.3 e at most, in perchlorates, where our DFT code's match a calculation with all the electrons."}, "notes": ["A Bader charge is not an oxidation state: in a salt it's usually smaller, and in an alloy it also counts how the atoms share the space.", "Our own script averages the atoms' charges, and gives any maximum of the density on a bond between two like atoms of a non-metal or metalloid to those atoms.", "Electrons between the atoms, as in an electride, count as an atom's unless the density has a maximum there.", "The remaining notes are on the crystal's structure and ground state.", "Without a U, r²SCAN can turn an insulating sulfide or selenide with moments into a metal, as r²SCAN did GaV₄S₈ in our tests, though most such metals had no gap in HSE06 either.", "r²SCAN can give a metal moments that are too large, or that the real one lacks, and can choose the wrong order."], "values": {"mean_charges_e": {"Ti": 1.63, "V": 1.25, "Se": -1.03}, "mean_basin_volumes_Å3": {"Ti": 10.0, "V": 11.3, "Se": 27.5}}, "structure": {"cell": {"a": 6.246, "c": 18.297}, "sites": [["Ti", "3a", 0, 0, 0], ["Ti", "6c", 0, 0, 0.3331], ["V", "3b", 0, 0, 0.5], ["Se", "18f", -0.0006, 0.3345, 0.4168]], "relaxed_in": "r²SCAN", "starting_structure": "a calculated one from the Open Quantum Materials Database"}, "ground_state": {"method": "r²SCAN", "program": "our DFT code", "energy_above_hull_meV_per_atom": 1, "magnetic_order": "ferrimagnetic"}, "run_times": {"this_property": ["Our DFT code, r²SCAN single point with Bader charges (10 atoms, 8×8×8 k-mesh, spin-polarised): 35 s on 16 vCPUs (AMD EPYC)."]}}